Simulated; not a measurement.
{"formula": "C4H10DyN3O12", "space_group": "P-1", "property": "effective masses", "method": {"name": "r²SCAN+rVV10 without spin–orbit coupling or phonons, as the bare bands' conductivity masses, averaged over each edge's carriers at 300 K", "program": "Our DFT code and BoltzTraP2 26.3.1"}, "notes": ["A carrier's mass is the harmonic mean over directions.", "The distance to the next band is the least at one k-point, among the states within 0.1 eV of the edge.", "A density-of-states mass gives the effective density of states at 300 K, and can lie under the conductivity mass where a band isn't parabolic.", "Real 4f levels, which are left out, can lie within the gap, and then take the place of a band edge.", "Values are capped at 50 mₑ. A heavier mass is only rough, and the interpolation's noise can make it far too light.", "Coordinates of k are in the reciprocal axes of the conventional cell.", "The remaining notes are on the crystal's structure and ground state.", "Dy is calculated as trivalent, with its 4f electrons held in the core, so their moment and levels are left out. Its PAW file is pslibrary's, regenerated with an added f projector that was set by agreement with VASP.", "The gap in r²SCAN+rVV10 is usually too narrow, but the 4f levels that are left out, above all Pr's and Tb's, can really lie inside a wide gap, and make the real one narrower still."], "caution": "Some of these results are doubtful; see the notes after them.", "values": {"electron_mass_mₑ": 43, "electron_masses_by_direction_mₑ": {"at 19° from [11−1]": 20, "at 24° from the normal to the bc plane": "over 50", "at 14° from [111]": "over 50"}, "electron_mass_within_layers_mₑ": 40, "electron_density_of_states_mass_mₑ": 15, "effective_density_of_conduction_states_at_300_K_per_cm3": 1.4e+21, "conduction_bottom_at": "zone-boundary point k = (0.5, 0.5, 0.5)", "distance_to_the_next_conduction_band_eV": 0.01, "hole_mass_mₑ": "over 50", "hole_masses_by_direction_mₑ": {"at 14° from c": "over 50", "at 2° from [110]": "over 50", "at 15° from [1−10]": "over 50"}, "hole_mass_within_layers_mₑ": "over 50", "hole_density_of_states_mass_mₑ": 25, "effective_density_of_valence_states_at_300_K_per_cm3": 3.1e+21, "valence_top_at": "zone-boundary point k = (0, 0.5, 0.5)", "distance_to_the_next_valence_band_eV": 0.01}, "structure": {"cell": {"a": 7.871, "b": 8.675, "c": 9.564, "alpha": 66.84, "beta": 89.26, "gamma": 71.39}, "sites": [["Dy", "2i", 0.0909, 0.4798, 0.2567], ["C", "2i", 0.0968, 0.7416, 0.4406], ["C", "2i", 0.1117, 0.1908, 0.0881], ["C", "2i", 0.1715, 0.8892, 0.4195], ["C", "2i", 0.195, -0.0086, 0.1414], ["O", "2i", 0.0145, 0.2791, 0.465], ["O", "2i", 0.0173, 0.2708, 0.9597], ["O", "2i", 0.1422, 0.2614, 0.1723], ["O", "2i", 0.1539, 0.6502, 0.3648], ["O", "2i", 0.205, 0.3439, 0.6958], ["O", "2i", 0.2133, 0.5057, 0.8167], ["O", "2i", 0.2648, 0.8293, 0.8188], ["O", "2i", 0.3394, 0.5133, 0.1199], ["O", "2i", 0.3638, 0.2909, 0.4231], ["O", "2i", 0.4349, 0.9572, 0.6684], ["O", "2i", 0.4716, 0.8917, 0.9124], ["O", "2i", 0.4555, 0.387, 0.7323], ["N", "2i", 0.2928, 0.9066, 0.2989], ["N", "2i", 0.2938, 0.4106, 0.7493], ["N", "2i", 0.3894, 0.8907, 0.8039], ["H", "2i", 0.0623, 1.0166, 0.3869], ["H", "2i", 0.0911, 0.934, 0.1384], ["H", "2i", 0.2459, 0.86, 0.5278], ["H", "2i", 0.2912, 0.9621, 0.0643], ["H", "2i", 0.3098, 0.6033, 0.0146], ["H", "2i", 0.3367, 0.2224, 0.5233], ["H", "2i", 0.3725, 0.9796, 0.3056], ["H", "2i", 0.3824, 0.7824, 0.3155], ["H", "2i", 0.43, 0.5384, 0.1685], ["H", "2i", 0.4413, 0.2018, 0.3889]], "relaxed_in": "r²SCAN+rVV10", "starting_structure": "a measured one from the Crystallography Open Database"}, "ground_state": {"method": "r²SCAN+rVV10", "program": "our DFT code", "energy_above_hull_meV_per_atom": 349, "magnetic_order_without_4f_moments": "none"}, "notes_on_the_results": {"notes": ["Electrons, whose edge lies at the zone-boundary point k = (0.5, 0.5, 0.5): 20.4 mₑ at 19° from [11−1], 64 at 24° from the normal to the bc plane and 170 at 14° from [111], with a harmonic mean of 42.6. Within the layers the mass runs from 22.5 mₑ at 10° from [01−1] to 160 at 20° from b, with a harmonic mean of 39.6, or 31.1 with the heavier counted as 50. Their density-of-states mass, with all bands and valleys, is 14.7 mₑ. At the edge's own wavevector, the next band lies 0.08 eV higher. Among the states within 0.1 eV of the edge, that vertical distance falls to about 0.01 eV.", "The valence band comes within 0.02 eV of its top at the zone-boundary point k = (0.5, 0.5, 0.5) too.", "Holes, whose edge lies at the zone-boundary point k = (0, 0.5, 0.5): 170 mₑ at 14° from c, 500 at 2° from [110] and 1500 at 15° from [1−10], with a harmonic mean of 350. Within the layers the mass runs from 170 mₑ at 12° from the normal to the ab plane to 620 at 10° from b, with a harmonic mean of 260. Their band comes within 0.02 eV of that edge at the zone-boundary point k = (0.5, 0.5, 0.5), where the gap counts as direct. Their density-of-states mass, with all bands and valleys, is 25.0 mₑ. At the edge's own wavevector, the next band lies 0.05 eV lower. Among the states within 0.1 eV of the edge, that vertical distance falls to about 0.01 eV.", "The remaining notes are on the crystal's structure and ground state.", "Its volume ends 5% smaller than in the measured structure from which it began. The calculation leaves out thermal and zero-point expansion."], "on_the_method": {"known_error": "We have no test on bands as narrow as its electrons' and holes', whose masses depend strongly on the functional, and whose real carriers often hop as small polarons."}}, "run_times": {"this_property": ["Our DFT code, r²SCAN+rVV10 single point with band energies, 4 runs (60 atoms, 18 k-points): from 24 s (bands at 60 k-points) to 57 s (bands at 320 k-points) on 16 vCPUs (AMD EPYC), summing to 2.7 min.", "BoltzTraP2, band interpolation and Boltzmann transport (60 atoms, 6 bands, 81 irreducible k-points): 4 s on 4 vCPUs (AMD EPYC).", "Together these used 43 vCPU-minutes."]}}